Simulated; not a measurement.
{"formula": "CrGeTe3", "space_group": "R-3", "property": "band gap", "method": {"name": "HSE06, without phonons or spin–orbit coupling, but for the values that name the coupling", "program": "dft", "known_error": "In our tests on 44 magnetic insulators of 3d metals, HSE06 missed the measured gap, mostly an edge of absorption, by 0.7 eV on average, and was usually too wide."}, "notes": ["The least direct gap is taken within one spin.", "HSE06's band edges were sought on its k-mesh, at points where the ground state's bands lie at or near their edges, and where its own levels pointed to a narrower gap. So a place that symmetry doesn't fix is usually taken from those bands, and is only rough.", "HSE06 can open a false gap in a magnetic chalcogenide, pnictide or intermetallic compound of V, Cr, Fe, Co or Ni that is really a metal, or make a real gap far too wide: in one of our tests three times the measured one.", "That is with the moments along c, and is only an estimate, since a magnet's band edges may be other states in the two methods.", "Coordinates of k are in the reciprocal axes of the conventional cell.", "The remaining notes are on the crystal's structure and ground state.", "r²SCAN+rVV10 can choose the wrong magnetic order, or give one to a crystal that really has none."], "structure": {"cell": {"a": 6.875, "c": 20.771}, "sites": [["Cr", "6c", 0, 0, 0.1658], ["Ge", "6c", 0, 0, 0.4427], ["Te", "18f", -0.0029, 0.3671, 0.583]], "relaxed_in": "r²SCAN+rVV10", "starting_structure": "a measured one from the Crystallography Open Database"}, "values": {"band_gap_eV": 0.83, "gap_type": "indirect", "valence_top_at": "Γ", "conduction_bottom_at": "near k = (0.4, −0.23, 1.32)", "least_direct_gap_eV": 1.34, "least_direct_gap_at": "near k = (0.32, −0.18, 1.3)", "band_gap_with_spin_orbit_eV": 0.6}, "measured": ["Measured: band gap 0.6 eV (indirect, approximate)."], "ground_state": {"method": "r²SCAN+rVV10", "program": "dft", "energy_above_hull_meV_per_atom": 0, "band_gap_eV": 0.59, "band_gap_with_spin_orbit_eV": 0.36, "magnetic_order": "ferromagnetic"}, "notes_on_the_results": {"notes": ["Both edges belong to the majority spin.", "The gap with spin–orbit coupling is HSE06's, less the 0.23 eV that the coupling takes from the gap in r²SCAN+rVV10 on this structure."]}, "run_times": {"this_property": ["HSE06 single point with band energies, 2 runs (10 atoms, 25 k-points, bands at 6 k-points, spin-polarised): 2.2 to 2.4 min each on 16 vCPUs (AMD EPYC).", "PBEsol+U single point, 6 runs (10 atoms, 16 k-points, spin-polarised): 4 to 20 s each on 4 vCPUs, summing to 74 s.", "PBEsol+U search for the lowest filling of the orbitals (10 atoms, 16 k-points, spin-polarised, light settings): 2.3 min on 4 vCPUs (Intel Xeon).", "Together these used 87 vCPU-minutes."]}}